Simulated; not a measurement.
{"formula": "MnTa2Se2S4", "space_group": "Cc", "property": "band gap", "method": {"name": "HSE06, without phonons or spin–orbit coupling", "program": "dft", "known_error": "In our tests HSE06 left no gap in two magnets that are measured to have one of about 1 eV or more."}, "notes": ["The calculation keeps the crystal's symmetry, so it could miss a gap that needs orbitals or charges to order, or atoms to pair.", "Spin–orbit coupling, which is left out, can open a gap in a partly filled 4d or 5d shell.", "The remaining notes are on the crystal's structure and ground state.", "Without a U, r²SCAN+rVV10 can turn an insulating sulfide or selenide with moments into a metal, as r²SCAN did GaV₄S₈ in our tests, though most such metals had no gap in HSE06 either.", "r²SCAN+rVV10 can give a metal moments that are too large, or that the real one lacks, and can choose the wrong order."], "values": {"band_gap_eV": 0.0}, "structure": {"cell": {"a": 37.004, "b": 3.34, "c": 5.805, "beta": 93}, "sites": [["Mn", "4a", 0, 0.2386, 0], ["Ta", "4a", 0.1655, 0.25, 0.389], ["Ta", "4a", 0.3324, 0.2499, 0.1116], ["Se", "4a", 0.041, 0.2576, 0.6796], ["Se", "4a", 0.459, 0.2425, 0.1522], ["S", "4a", 0.1236, 0.2497, 0.0419], ["S", "4a", 0.2074, 0.2499, 0.07], ["S", "4a", 0.2905, 0.2501, 0.4307], ["S", "4a", 0.3744, 0.2501, 0.4587]], "relaxed_in": "r²SCAN+rVV10", "starting_structure": "a calculated one from the Alexandria database"}, "ground_state": {"method": "r²SCAN+rVV10", "program": "dft", "energy_above_hull_meV_per_atom": 55, "band_gap_eV": 0.0, "band_gap_with_spin_orbit_eV": 0.0, "magnetic_order": "ferrimagnetic", "kind_of_order_is_decided_in_this_method": false}, "notes_on_the_results": {"notes": ["Neither spin has a gap at the Fermi level in HSE06.", "The remaining notes are on the crystal's structure and ground state.", "The crystal's relaxation began in space group P3m1 with 9 atoms in the primitive cell, and didn't keep that symmetry.", "The magnetic order is undecided, since the states that were compared may fill their orbitals differently. Its opposed Mn and Ta moments are equal, as in an antiferromagnet, and it counts as ferrimagnetic only because no symmetry relates their sites."]}, "run_times": {"this_property": ["HSE06 single point with band energies, 2 runs (36 atoms, 12 k-points, bands at 14 k-points, spin-polarised): 5.2 to 8.1 min each on 32 vCPUs (AMD EPYC).", "PBEsol+U single point, 6 runs (36 atoms, 9 k-points, spin-polarised): 46 to 66 s each on 4 vCPUs (AMD EPYC), summing to 5.8 min.", "PBEsol+U search for the lowest filling of the orbitals (36 atoms, 9 k-points, spin-polarised, light settings): 6.7 min on 4 vCPUs (AMD EPYC).", "Together these used 7.9 vCPU-hours."]}}